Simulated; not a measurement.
{"material": "CuPd(110) on LaInO₃(010) (orthorhombic perovskite structure)", "family": "metal films on oxides and halides", "design": {"metal": "CuPd(110)", "substrate": "LaInO3(010)"}, "interface": "CuPd(110) on LaInO₃(010) (orthorhombic perovskite structure)", "metal_structure": "caesium chloride", "model": "A clean film on a clean face, at 0 K. It is strained to a common cell with at least six of its atoms to a layer, and never to a smaller one or a multiple of that, even where the two lattices match, so it usually meets the face at many different sites. The work of adhesion is the work to part them, or twice the metal's surface energy if that is less. The contact angle follows from it by the Young–Dupré equation.", "method": "r²SCAN+rVV10 with PAW at 450 eV, in the DFT code. The learned potential PET-MAD searched for the face's reconstruction and the film's placing, and DFT relaxed the lowest that it found, with the ceramic's lower half held and the film's outer layers rigid. There is no dipole correction. The ceramic's surface energy is that of the lowest reconstruction that PET-MAD found in short searches of the face's smallest cell and of larger ones, by r²SCAN+rVV10, with its own PAW datasets and a smooth cutoff centred on 540 eV. It was relaxed on the slab's top, and the underside's share was taken off, so that the value is for a slab with it on both faces. A longer search might lower it. Each material's crystal, the ceramic's surface energy, the metal's and an insulator's band edges were calculated once beforehand, and aren't among this design's timed runs. The crystals and edges are from the DFT code, and a surface energy whose method isn't given above is from the DFT code.", "check_against_measurements": {"summary": "The work of adhesion was compared with published wetting, mostly read at second hand (Harding 1970, Ogino 1973, Li 1992, Gladkikh 2015, and others). Nearly all is of liquid drops, whose works were divided by 0.78, the median ratio of the liquids' measured tensions to the calculated surface energies. On 46 pairs, changes were 0.73 J/m² off, against 0.84 for predicting none, but changes of substrate alone were no better than predicting none, and Fe, Co and Ni on silica came out about 1 J/m² too low. So the least change is supported only for a change of metal. A single contact angle, fitted to all pairs, does better, at 0.60. Pairs that reacted in the laboratory were left out, though some are allowed here, such as Ti on MgO. The angle was not scored, and the height and the barrier are unchecked. Three pairs that were found later, on Y₂O₃ and BaTiO₃, were missed by 0.4 to 0.6 J/m², and leave those figures nearly as they are. Only 16 of the listed crystals were compared, so the rest are unchecked, as are films of Sb, Bi and compounds.", "properties": {"work of adhesion": {"bar": "missed, with an error in a change of 0.73 J/m² where at most 0.45 was allowed, and 73% of signs right where 80% were needed", "least_change_taken_as_resolved": "0.8 J/m²"}}, "failed": {"a work of adhesion's change between two substrates": "an error in a change of 0.68 J/m², against a bar of 0.45 and 0.60 for predicting no change"}}, "warnings": ["This face is polar, so half of its outermost plane was moved to the slab's other side. A real one may be compensated otherwise.", "The film is perfectly ordered, and none of its elements is let gather at a face. Its contact angle is only formal."], "caution": "Some of these results are doubtful; see the notes after them.", "work_of_adhesion_J_per_m2": null, "work_to_part_J_per_m2": null, "work_to_part_before_sides_relax_J_per_m2": null, "work_to_part_by_PET_MAD_J_per_m2": null, "given_back_as_sides_relax_J_per_m2": null, "contact_angle_degrees": null, "metal_surface_energy_J_per_m2": 1.95, "ceramic_surface_energy_mean_of_both_faces_J_per_m2": 1.62, "first_layer_above_highest_ceramic_atom_angstrom": 1.69, "first_layer_to_nearest_ceramic_atom": {"Cu–In": {"least_angstrom": 2.42, "mean_angstrom": 2.92, "film_atoms": 8, "film_atoms_near_the_least": 3, "near_means_within_angstrom": 0.35}, "Cu–O": {"least_angstrom": 1.91, "mean_angstrom": 2.54, "film_atoms": 8, "film_atoms_near_the_least": 4, "near_means_within_angstrom": 0.35}, "Cu–La": {"least_angstrom": 3.59, "mean_angstrom": 3.95, "film_atoms": 8, "film_atoms_near_the_least": 5, "near_means_within_angstrom": 0.35}, "Pd–In": {"least_angstrom": 2.47, "mean_angstrom": 2.96, "film_atoms": 8, "film_atoms_near_the_least": 3, "near_means_within_angstrom": 0.35}, "Pd–O": {"least_angstrom": 2.12, "mean_angstrom": 2.91, "film_atoms": 8, "film_atoms_near_the_least": 2, "near_means_within_angstrom": 0.35}, "Pd–La": {"least_angstrom": 3.62, "mean_angstrom": 4.07, "film_atoms": 8, "film_atoms_near_the_least": 5, "near_means_within_angstrom": 0.35}}, "in_the_top_angstrom_of_a_cell_of_the_bare_face": "1 In and 2 O, for the reconstruction under the film", "area_angstrom2": 101.8, "film_principal_strains": [0.0224, 0.0004], "angle_as_laid_between_film_shortest_in_plane_bond_and_face_shortest_repeat_degrees": 34.7, "k_mesh": [4, 2, 1], "electron_barrier_with_HSE06_edges_eV": 2.4, "ceramic_HSE06_gap_on_its_mesh_eV": 4.39, "barrier_range_over_the_middle_atoms_eV": 0.48, "barrier_definition": "The bulk's HSE06 conduction edge, lined up on the electrostatic potential at the slab's middle atoms, less the slab's r²SCAN+rVV10 Fermi level. The range is the span of those atoms' line-ups. That span is between single sites of a thin, relaxed slab, and isn't the mean's error. In 173 test designs the innermost atoms alone moved the mean by at most about 0.25 eV.", "bulk_HSE06_and_r2SCAN_edges_seconds_on_16_CPUs": 162, "crystals": ["LaInO₃ is indexed in Pnma, with a = 5.934 Å, b = 8.219 Å, c = 5.718 Å, as DFT relaxed it. It started from the Crystallography Open Database's entry 2013696, which PET-MAD relaxed first.", "CuPd is indexed in Pm-3m, with a = 2.966 Å, as DFT relaxed it. It started from the Crystallography Open Database's entry 9008813, which PET-MAD relaxed first."], "structure_relaxed_by_PET_MAD": {"cell_angstrom": [[0.0, 5.934, 0.0], [-17.153, 0.0, 0.0], [0.0, 0.0, 27.48]], "elements": ["In", "In", "In", "O", "O", "O", "O", "O", "O", "La", "La", "La", "La", "La", "La", "O", "O", "O", "O", "O", "O", "O", "O", "O", "O", "O", "O", "In", "In", "In", "In", "In", "In", "O", "O", "O", "O", "O", "O", "La", "La", "La", "La", "La", "La", "O", "O", "O", "O", "O", "O", "O", "O", "O", "O", "O", "O", "In", "In", "In", "Pd", "Pd", "Pd", "Pd", "Pd", "Pd", "Pd", "Pd", "Cu", "Cu", "Cu", "Cu", "Cu", "Cu", "Cu", "Cu", "Pd", "Pd", "Pd", "Pd", "Pd", "Pd", "Pd", "Pd", "Cu", "Cu", "Cu", "Cu", "Cu", "Cu", "Cu", "Cu", "Pd", "Pd", "Pd", "Pd", "Pd", "Pd", "Pd", "Pd", "Cu", "Cu", "Cu", "Cu", "Cu", "Cu", "Cu", "Cu", "Pd", "Pd", "Pd", "Pd", "Pd", "Pd", "Pd", "Pd", "Cu", "Cu", "Cu", "Cu", "Cu", "Cu", "Cu", "Cu"], "positions_angstrom": [[-7.9, 3.73, 5.789], [-2.183, 3.73, 5.789], [-13.618, 3.73, 5.789], [-8.315, 2.696, 7.614], [-2.597, 2.696, 7.614], [-14.033, 2.696, 7.614], [-9.397, 4.928, 6.156], [-3.679, 4.928, 6.156], [-15.114, 4.928, 6.156], [-8.523, 0.349, 7.884], [-2.805, 0.349, 7.884], [-14.24, 0.349, 7.884], [-10.951, 3.444, 7.538], [-5.233, 3.444, 7.538], [-16.669, 3.444, 7.538], [-6.182, 2.926, 5.5], [-0.464, 2.926, 5.5], [-11.9, 2.926, 5.5], [-6.4, 5.474, 7.747], [-0.682, 5.474, 7.747], [-12.118, 5.474, 7.747], [-9.696, 4.758, 9.297], [-3.978, 4.758, 9.297], [-15.413, 4.758, 9.297], [-10.316, 1.79, 9.297], [-4.599, 1.79, 9.297], [-16.034, 1.79, 9.297], [-8.603, 2.974, 9.893], [-2.886, 2.966, 9.887], [-14.326, 2.952, 9.853], [-11.404, -0.015, 9.769], [-5.687, -0.004, 9.797], [0.009, -0.018, 9.776], [-7.458, 1.168, 10.29], [-1.748, 1.15, 10.29], [-13.181, 1.145, 10.231], [-6.894, 4.207, 10.444], [-1.159, 4.172, 10.443], [-12.601, 4.167, 10.371], [-8.339, 5.518, 12.008], [-2.588, 5.478, 12.019], [-14.134, 5.48, 11.87], [-5.794, 2.668, 11.922], [-0.113, 2.596, 11.93], [-11.556, 2.632, 11.859], [-9.379, 3.364, 11.852], [-3.57, 3.332, 11.88], [-15.088, 3.299, 11.815], [-10.671, 0.293, 11.835], [-4.862, 0.298, 11.832], [-16.432, 0.249, 11.845], [-6.806, 4.248, 13.463], [-1.0, 4.059, 13.599], [-12.64, 4.122, 13.384], [-7.036, 1.219, 13.47], [-1.395, 1.029, 13.663], [-13.028, 1.076, 13.456], [-11.326, 5.765, 13.723], [-5.412, 5.754, 13.778], [0.315, 5.7, 13.826], [-20.456, 8.136, 15.593], [-15.951, 8.02, 15.68], [-11.634, 7.977, 15.714], [-24.705, 7.861, 15.403], [-20.491, 5.104, 15.549], [-15.618, 4.942, 15.881], [-11.74, 4.949, 16.046], [-24.663, 4.952, 15.589], [-22.518, 6.67, 16.013], [-18.384, 6.776, 15.588], [-13.804, 6.648, 15.212], [-9.622, 6.413, 15.637], [-22.608, 9.421, 15.714], [-18.185, 9.544, 15.479], [-13.664, 9.462, 14.929], [-9.598, 9.48, 15.645], [-22.232, 8.095, 17.903], [-18.043, 8.055, 17.725], [-13.754, 8.053, 17.557], [-9.381, 7.971, 17.726], [-22.301, 4.998, 17.833], [-17.99, 5.1, 17.661], [-13.727, 5.042, 17.805], [-9.397, 5.02, 17.797], [-20.159, 6.536, 17.7], [-15.868, 6.585, 17.801], [-11.587, 6.6, 17.864], [-24.415, 6.528, 17.702], [-20.098, 9.568, 17.695], [-15.906, 9.436, 17.855], [-11.549, 9.36, 17.896], [-24.441, 9.417, 17.668], [-20.074, 8.009, 19.883], [-15.785, 8.009, 19.883], [-11.497, 8.009, 19.883], [-24.362, 8.009, 19.883], [-20.074, 5.042, 19.883], [-15.785, 5.042, 19.883], [-11.497, 5.042, 19.883], [-24.362, 5.042, 19.883], [-22.218, 6.526, 19.883], [-17.929, 6.526, 19.883], [-13.641, 6.526, 19.883], [-9.353, 6.526, 19.883], [-22.218, 9.493, 19.883], [-17.929, 9.493, 19.883], [-13.641, 9.493, 19.883], [-9.353, 9.493, 19.883], [-22.218, 8.009, 21.98], [-17.929, 8.009, 21.98], [-13.641, 8.009, 21.98], [-9.353, 8.009, 21.98], [-22.218, 5.042, 21.98], [-17.929, 5.042, 21.98], [-13.641, 5.042, 21.98], [-9.353, 5.042, 21.98], [-20.074, 6.526, 21.98], [-15.785, 6.526, 21.98], [-11.497, 6.526, 21.98], [-24.362, 6.526, 21.98], [-20.074, 9.493, 21.98], [-15.785, 9.493, 21.98], [-11.497, 9.493, 21.98], [-24.362, 9.493, 21.98]]}, "structure_relaxed_by_DFT": {"cell_angstrom": [[0.0, 5.934, 0.0], [-17.153, 0.0, 0.0], [0.0, 0.0, 27.48]], "elements": ["In", "In", "In", "O", "O", "O", "O", "O", "O", "La", "La", "La", "La", "La", "La", "O", "O", "O", "O", "O", "O", "O", "O", "O", "O", "O", "O", "In", "In", "In", "In", "In", "In", "O", "O", "O", "O", "O", "O", "La", "La", "La", "La", "La", "La", "O", "O", "O", "O", "O", "O", "O", "O", "O", "O", "O", "O", "In", "In", "In", "Pd", "Pd", "Pd", "Pd", "Pd", "Pd", "Pd", "Pd", "Cu", "Cu", "Cu", "Cu", "Cu", "Cu", "Cu", "Cu", "Pd", "Pd", "Pd", "Pd", "Pd", "Pd", "Pd", "Pd", "Cu", "Cu", "Cu", "Cu", "Cu", "Cu", "Cu", "Cu", "Pd", "Pd", "Pd", "Pd", "Pd", "Pd", "Pd", "Pd", "Cu", "Cu", "Cu", "Cu", "Cu", "Cu", "Cu", "Cu", "Pd", "Pd", "Pd", "Pd", "Pd", "Pd", "Pd", "Pd", "Cu", "Cu", "Cu", "Cu", "Cu", "Cu", "Cu", "Cu"], "positions_angstrom": [[-7.9, 3.73, 5.789], [-2.183, 3.73, 5.789], [-13.618, 3.73, 5.789], [-8.315, 2.696, 7.614], [-2.597, 2.696, 7.614], [-14.033, 2.696, 7.614], [-9.397, 4.928, 6.156], [-3.679, 4.928, 6.156], [-15.114, 4.928, 6.156], [-8.523, 0.349, 7.884], [-2.805, 0.349, 7.884], [-14.24, 0.349, 7.884], [-10.951, 3.444, 7.538], [-5.233, 3.444, 7.538], [-16.669, 3.444, 7.538], [-6.182, 2.926, 5.5], [-0.464, 2.926, 5.5], [-11.9, 2.926, 5.5], [-6.4, 5.474, 7.747], [-0.682, 5.474, 7.747], [-12.118, 5.474, 7.747], [-9.696, 4.758, 9.297], [-3.978, 4.758, 9.297], [-15.413, 4.758, 9.297], [-10.316, 1.79, 9.297], [-4.599, 1.79, 9.297], [-16.034, 1.79, 9.297], [-8.592, 2.975, 9.869], [-2.876, 2.974, 9.864], [-14.318, 2.957, 9.832], [-11.403, -0.014, 9.749], [-5.685, -0.008, 9.773], [0.01, -0.007, 9.756], [-7.442, 1.174, 10.306], [-1.729, 1.172, 10.312], [-13.162, 1.165, 10.252], [-6.892, 4.209, 10.434], [-1.152, 4.187, 10.424], [-12.607, 4.185, 10.36], [-8.33, 5.514, 11.98], [-2.568, 5.492, 11.994], [-14.152, 5.501, 11.83], [-5.77, 2.646, 11.861], [-0.1, 2.63, 11.896], [-11.534, 2.647, 11.809], [-9.38, 3.37, 11.838], [-3.564, 3.349, 11.866], [-15.092, 3.318, 11.8], [-10.657, 0.292, 11.82], [-4.834, 0.286, 11.813], [-16.441, 0.26, 11.854], [-6.758, 4.165, 13.459], [-0.96, 4.104, 13.578], [-12.664, 4.13, 13.332], [-7.045, 1.158, 13.404], [-1.448, 1.058, 13.654], [-13.034, 1.091, 13.457], [-11.328, 5.756, 13.688], [-5.407, 5.708, 13.733], [0.3, 5.776, 13.846], [-20.479, 8.154, 15.534], [-15.985, 7.971, 15.591], [-11.585, 7.993, 15.646], [-24.754, 7.916, 15.275], [-20.547, 5.107, 15.496], [-15.53, 4.86, 15.776], [-11.775, 4.948, 15.984], [-24.635, 5.024, 15.571], [-22.567, 6.74, 15.924], [-18.443, 6.79, 15.554], [-13.768, 6.672, 15.199], [-9.62, 6.399, 15.586], [-22.648, 9.408, 15.625], [-18.196, 9.525, 15.42], [-13.626, 9.351, 14.824], [-9.591, 9.555, 15.582], [-22.224, 8.117, 17.81], [-18.056, 8.066, 17.658], [-13.783, 8.098, 17.443], [-9.41, 7.987, 17.621], [-22.328, 5.019, 17.705], [-18.003, 5.11, 17.556], [-13.736, 5.066, 17.744], [-9.415, 5.037, 17.715], [-20.182, 6.547, 17.62], [-15.873, 6.567, 17.688], [-11.6, 6.617, 17.77], [-24.441, 6.578, 17.623], [-20.117, 9.584, 17.625], [-15.942, 9.448, 17.766], [-11.559, 9.376, 17.812], [-24.458, 9.406, 17.575], [-20.084, 8.024, 19.767], [-15.796, 8.024, 19.767], [-11.508, 8.024, 19.767], [-24.373, 8.024, 19.767], [-20.084, 5.057, 19.767], [-15.796, 5.057, 19.767], [-11.508, 5.057, 19.767], [-24.373, 5.057, 19.767], [-22.229, 6.541, 19.767], [-17.94, 6.541, 19.767], [-13.652, 6.541, 19.767], [-9.364, 6.541, 19.767], [-22.229, 9.508, 19.767], [-17.94, 9.508, 19.767], [-13.652, 9.508, 19.767], [-9.364, 9.508, 19.767], [-22.229, 8.024, 21.864], [-17.94, 8.024, 21.864], [-13.652, 8.024, 21.864], [-9.364, 8.024, 21.864], [-22.229, 5.057, 21.864], [-17.94, 5.057, 21.864], [-13.652, 5.057, 21.864], [-9.364, 5.057, 21.864], [-20.084, 6.541, 21.864], [-15.796, 6.541, 21.864], [-11.508, 6.541, 21.864], [-24.373, 6.541, 21.864], [-20.084, 9.508, 21.864], [-15.796, 9.508, 21.864], [-11.508, 9.508, 21.864], [-24.373, 9.508, 21.864]]}, "notes_on_the_results": {"warnings": ["The film wasn't laid on the reconstruction whose surface energy is given, but on a costlier one. On the lower one its height, its structure and any barrier could differ a good deal."], "why_null": "Values of work_of_adhesion_J_per_m2, work_to_part_J_per_m2, work_to_part_before_sides_relax_J_per_m2, work_to_part_by_PET_MAD_J_per_m2, given_back_as_sides_relax_J_per_m2 and contact_angle_degrees that aren't known to be sound are left out."}, "run_times": ["search of a film's placings with PET-MAD (124 atoms): 94 s on 16 vCPUs (Intel Xeon).", "r²SCAN+rVV10 relaxation of a slab, 5 runs (60 to 124 atoms): 68 to 628 s each on 16 vCPUs (AMD EPYC, Intel Xeon).", "r²SCAN+rVV10 levels of a slab (124 atoms): 119 s on 16 vCPUs (AMD EPYC)."]}